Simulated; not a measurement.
{"formula": "Na5AgO4", "space_group": "C2/m", "property": "spin–orbit splittings at the band edges", "method": {"name": "r²SCAN with spin–orbit coupling", "program": "dft", "known_error": "In our tests on 11 semiconductors with no atom heavier than tellurium, r²SCAN's split-off energies were typically 5% under the measured ones (in Carrier and Wei, arXiv:cond-mat/0403409), while its gaps are usually too narrow, and its spin splittings have had only one test against measurement (Sakano et al., arXiv:1205.3005)."}, "notes": ["The bands, and so the gap, were made self-consistent with spin–orbit coupling, with no atom moved.", "The crystal has an inversion, which with time reversal keeps every level twofold, so no band's spins are split.", "Coordinates of k are in the reciprocal axes of the conventional cell.", "The remaining notes are on the crystal's structure and ground state.", "In our tests on oxides and fluorides of Cu or Ag that is beyond divalent, the gap in r²SCAN was typically 45 to 65% narrower than HSE06's, which may itself be too wide."], "values": {"r²SCAN_gap_without_the_coupling_eV": 1.61, "r²SCAN_gap_with_the_coupling_eV": 1.61, "valence_top_at": "zone-boundary point k = (0, 1, 0.5)", "conduction_bottom_at": "zone-boundary point k = (0, 1, 0.5)", "valence_spin_splitting_meV": 0, "valence_spin_splitting_coefficient_α_eV_Å": 0, "conduction_spin_splitting_meV": 0, "conduction_spin_splitting_coefficient_α_eV_Å": 0}, "structure": {"cell": {"a": 5.475, "b": 10.263, "c": 5.478, "beta": 108.43}, "sites": [["Na", "2a", 0, 0, 0], ["Na", "4g", 0, 0.295, 0], ["Na", "4h", 0, 0.1913, 0.5], ["Ag", "2d", 0, 0.5, 0.5], ["O", "8j", 0.2225, 0.3607, 0.7325]], "relaxed_in": "r²SCAN", "starting_structure": "a calculated one, made by putting other elements into a structure from the Materials Project or the Crystallography Open Database and relaxing it with the learned potential PET-OMat"}, "ground_state": {"method": "r²SCAN", "program": "dft", "energy_above_hull_meV_per_atom": 0, "magnetic_order": "none"}, "notes_on_the_results": {"notes": ["Without the coupling, neither edge is a threefold level that lies clear of the other bands, so no split-off energy is given."]}, "run_times": {"this_property": ["r²SCAN+SOC single point with band energies (10 atoms, 80 k-points, with a search for the band edges over many further k-points): 5 s on 16 vCPUs (AMD EPYC)."]}}